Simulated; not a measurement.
{"formula": "C9H10NO9Sm", "space_group": "P-1", "property": "Bader charges", "method": {"name": "r²SCAN+rVV10, with Bader's analysis of the density", "program": "our DFT code", "known_error": "In our tests on ten compounds of lanthanides with 4f in the core, our DFT code's charge on the lanthanide was 0.03 to 0.08 e higher than VASP's, and no other element's differed by more."}, "notes": ["Sites are numbered by element in the order of the structure's list, and are given only where an element's atoms differ by 0.05 e or more.", "A Bader charge is not an oxidation state: in a salt it's usually smaller, and in an alloy it also counts how the atoms share the space.", "Our own script averages the atoms' charges, and gives any maximum of the density on a bond between two like atoms of a non-metal or metalloid to those atoms.", "The remaining notes are on the crystal's structure and ground state.", "Sm is calculated as trivalent, with its 4f electrons held in the core, so their moment and levels are left out. Its PAW file is pslibrary's, regenerated with an added f projector that was set by agreement with VASP.", "Sm's empty 4f level may really lie below the conduction band, and narrow the gap.", "The gap in r²SCAN+rVV10 is usually too narrow, unless a real 4f level lies inside it."], "structure": {"cell": {"a": 7.288, "b": 8.484, "c": 10.357, "alpha": 106.14, "beta": 98.69, "gamma": 94.44}, "sites": [["N", "2i", 0.1715, 0.0467, 0.4143], ["H", "2i", 0.0284, 0.6382, 0.6281], ["H", "2i", 0.0284, 0.7441, 0.261], ["H", "2i", 0.0993, 0.0449, 0.3206], ["H", "2i", 0.163, 0.4989, 0.6038], ["H", "2i", 0.1646, 0.6405, 0.3608], ["H", "2i", 0.268, 0.7374, 0.2537], ["H", "2i", 0.3423, 0.3205, 0.7201], ["H", "2i", 0.3369, 0.7932, 0.5855], ["H", "2i", 0.4071, 0.4516, 0.1043], ["H", "2i", 0.3924, 0.3508, 0.2056], ["Sm", "2i", 0.2668, 0.7429, 0.9057], ["C", "2i", 0.0306, -0.002, 0.0742], ["C", "2i", 0.086, 0.4622, 0.0259], ["C", "2i", 0.1656, 0.7471, 0.3216], ["C", "2i", 0.2127, 0.2001, 0.5101], ["C", "2i", 0.2156, 0.9025, 0.4368], ["C", "2i", 0.306, 0.203, 0.6414], ["C", "2i", 0.3046, 0.9065, 0.5644], ["C", "2i", 0.3481, 0.0584, 0.6676], ["C", "2i", 0.4378, 0.0618, 0.8095], ["O", "2i", 0.0581, 0.9261, 0.8376], ["O", "2i", 0.0615, 0.3623, 0.0916], ["O", "2i", 0.1395, 0.6005, 0.6714], ["O", "2i", 0.165, 0.3257, 0.477], ["O", "2i", 0.164, 0.9199, 0.0968], ["O", "2i", 0.2398, 0.51, -0.0022], ["O", "2i", 0.452, 0.9244, 0.8327], ["O", "2i", 0.5165, 0.587, 0.8259], ["O", "2i", 0.4928, 0.2001, 0.8955]], "relaxed_in": "r²SCAN+rVV10", "starting_structure": "a measured one from the Crystallography Open Database"}, "values": {"mean_charges_e": {"N": -1.33, "H": 0.35, "Sm": 2.34, "C": 0.78, "O": -1.27}, "charges_of_unlike_sites_e": {"H1": 0.64, "H2": 0.04, "H3": 0.51, "H4": 0.65, "H5": 0.06, "H6": 0.08, "H7": 0.12, "H8": 0.1, "H9": 0.65, "H10": 0.61, "C1": 1.75, "C2": 1.74, "C3": -0.01, "C4": 1.34, "C5": 0.45, "C6": -0.03, "C7": 0.02, "C8": -0.03, "C9": 1.76, "O1": -1.27, "O2": -1.26, "O3": -1.3, "O4": -1.27, "O5": -1.27, "O6": -1.27, "O7": -1.3, "O8": -1.24, "O9": -1.28}, "mean_basin_volumes_Å3": {"N": 13.4, "H": 4.1, "Sm": 14.7, "C": 7.9, "O": 16.4}}, "ground_state": {"method": "r²SCAN+rVV10", "program": "our DFT code", "energy_above_hull_meV_per_atom": 120, "magnetic_order_without_4f_moments": "none"}, "notes_on_the_results": {"notes": ["The basins leave out 5% of the cell, where the density is under 0.001 electrons per bohr³.", "The remaining notes are on the crystal's structure and ground state.", "Its volume ends 9% smaller than in the measured structure from which it began. The calculation leaves out thermal and zero-point expansion."]}, "run_times": {"this_property": ["Our DFT code, r²SCAN+rVV10 single point with Bader charges (60 atoms, 75 k-points): 57 s on 16 vCPUs (AMD EPYC)."]}}